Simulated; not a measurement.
{"formula": "URu4B4", "space_group": "I4_1/acd", "property": "orbital make-up of the electronic states", "method": {"name": "r²SCAN, with Löwdin's projections of the states", "program": "our DFT code", "known_error": "In our tests on 61 crystals, our DFT code and VASP agreed within 0.05 eV on a centre and 1 point on a share nine times in ten, but another choice of orbitals often changes a share by 10 to 60% of itself, and typically moves a centre by 0.1 eV, or by 0.3 for an early metal's d and 0.7 for a metal's p."}, "notes": ["Our DFT code projects the states on free atoms' orbitals, made orthogonal by Löwdin's method, and our own script averages over energy, so counts and shares are approximate.", "A shell's centre is the mean energy of the middle 80% of its filled states, over all its element's atoms, and its marks are the means around their 10% and 90% points. Its count includes its share of the bonds, so a formally empty shell has one too.", "Energies are from the Fermi level, and states are counted down to −12 eV, or −17 for U 6d and B 2p. A shell may have gaps between its marks, so its centre is a mean and needn't be a level. Weight in a distant band can pull a mark far out, and the centre too.", "In reality the 5f states of U are much changed by spin–orbit coupling and by correlation, which are left out, so their figures are only a rough guide.", "Densities of states are of both spins, and are converged to about 5%, except beside narrow peaks and in dips. Those at the Fermi level are averaged over about 0.1 eV, so beside a steep edge they take in its tail.", "The rest of the states lies in shells that aren't named, such as most elements' outer s, or in no orbital, as between the atoms. Most metals' empty p shells aren't projected on, so their neighbours' counts and shares take in part of that weight.", "The d shell of U is wide enough to take in part of the neighbours' states, so its weight in the filled states and at the Fermi level can be too high.", "The remaining notes are on the crystal's structure and ground state.", "A partly filled 5f shell has several states in r²SCAN, and a calculation can end in one that is up to 0.1 eV per atom above the lowest, with another gap and another ranking of the magnetic orders. In our tests, r²SCAN's volumes for metals with moments on uranium ran from 4% too small to 7% too large.", "DFT can miss strong correlation in the 5f bands of uranium, so the real states at the Fermi level may be quite different.", "r²SCAN can give a metal moments that are too large, or that the real one lacks, and can choose the wrong order."], "caution": "The crystal's structure or ground state is in some doubt; see the notes after the results.", "structure": {"origin_choice": 2, "cell": {"a": 7.467, "c": 15.031}, "sites": [["U", "8b", 0, 0.25, 0.125], ["Ru", "32g", 0.1137, 0.1004, 0.4363], ["B", "32g", 0.1434, 0.0821, 0.2928]], "relaxed_in": "r²SCAN", "starting_structure": "a measured one from the Crystallography Open Database"}, "values": {"filled_shells": {"U 6d": {"electrons_per_atom": 2.6, "centre_eV": -3.9, "lower_mark_eV": -9.0, "upper_mark_eV": -1.1}, "U 5f": {"electrons_per_atom": 2.8, "centre_eV": -1.21, "lower_mark_eV": -3.6, "upper_mark_eV": -0.2}, "Ru 4d": {"electrons_per_atom": 7.1, "centre_eV": -3.42, "lower_mark_eV": -6.6, "upper_mark_eV": -1.1}, "B 2p": {"electrons_per_atom": 2.3, "centre_eV": -4.76, "lower_mark_eV": -7.9, "upper_mark_eV": -1.9}}, "states_at_the_fermi_level_per_eV_per_atom": 0.056, "mean_states_per_eV_per_atom_in_ranges_from_the_fermi_level": {"−1.5 to 0 eV": 0.65, "−0.3 to 0 eV": 0.28, "0 to 0.3 eV": 0.45, "0 to 1.5 eV": 0.88}, "shares_at_the_fermi_level_percent": {"U 5f": 45, "Ru 4d": 36, "B 2p": 11, "U 6d": 4, "the rest": 3}, "states_at_the_fermi_level_per_eV_per_atom_of_its_element": {"U 6d": 0.022, "U 5f": 0.23, "Ru 4d": 0.046, "B 2p": 0.014}}, "ground_state": {"method": "r²SCAN", "program": "our DFT code", "energy_above_hull_meV_per_atom": 0, "magnetic_order": "antiferromagnetic"}, "notes_on_the_results": {"notes": ["Within 1.5 eV of the Fermi level the density of states, per eV and atom and averaged over about 0.1 eV, is highest (1.89) at the upper end of that range. Within 1.5 eV of the Fermi level it is lowest (0.056) at the Fermi level.", "The remaining notes are on the crystal's structure and ground state.", "The ground state's moments on uranium are the spins alone, without the orbital moments that spin–orbit coupling brings. The real moments on uranium, and their order, may be quite different, and in many such metals they vanish.", "Spin–orbit coupling takes the ground state's density of states at the Fermi level from 0.06 to 0.14 per eV per atom."]}, "run_times": {"this_property": ["Our DFT code, r²SCAN single point with density of states (36 atoms, 6×6×6 k-mesh, 10×10×10 k-mesh for the density of states, spin-polarised): 7.2 min on 16 vCPUs (AMD EPYC)."]}}